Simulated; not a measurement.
{"material": "amorphous Hf₉₀Ti₁₀ oxide", "family": "optical oxide films and glasses", "design": {"base": "Hf", "second": "Ti", "second_percent": 10, "third": null, "third_percent": 0, "fourth": null, "fourth_percent": 0}, "nominal_atomic_percent": {"Hf": 30.0, "O": 66.67, "Ti": 3.33}, "method": "One cell of this glass, which learned potentials quenched from the melt and DFT then relaxed. One cell's values scatter about the glass's. Springs kept the hot anions from pairing. So fast a quench leaves more disorder than a real glass has, and the composition may really crystallise or unmix. VASP then calculated the cells in r²SCAN+rVV10 at one k-point, without spin. A cell counts as relaxed if no force is over 0.15 eV/Å. A learned potential proposes how the ions follow a strain or a field, and directions in which it slides are pinned. That can leave one cell's modulus a fifth too high. The moduli are Voigt's averages, an upper bound. Neighbours are counted within 1.32 times the cation's usual distance to its three nearest anions, and their means are over the cations. The mean bond length averages each kind of bond's median. The formation energy is from the elements' crystals and molecules, whose runs had their own cutoff and k-meshes, with no correction. The electrons' responses are plain r²SCAN's. The spectrum is of independent electrons on a finer mesh, with the empty bands raised by HSE06's shift. Tauc's line is fitted where α is 30,000 to 200,000 per cm, and no gap is given where it ends well below the cells' lowest transitions. The index is at 633 nm, from ε∞ in a finite field, with that spectrum's dispersion.", "check_against_measurements": {"summary": "Against measurements on dense films and bulk glasses of oxides and oxynitrides, this method's mean error, and its root-mean-square error in a change, were: density 1% low and 5% (45 cases); Young's modulus 18% low and 21% (29 cases); index 1% high and 3% (34 cases); dielectric constant κ 3% low and 37% (76 cases); Tauc gap 13% low and 23% (31 cases, and 1 with no value). Over amorphous materials of all sorts, they were 1% high and 2% for 50 bond lengths, and 1% high and 13% for 53 coordination numbers. No formation energy or thermal conductivity was compared.", "properties": {"density": {"bar": "met", "least_change_taken_as_resolved": "12%"}, "Young's modulus": {"bar": "missed, with an error in a change of 21% (23% among films), against a bar of 11% and 64% for predicting no change", "least_change_taken_as_resolved": "26%"}, "refractive index": {"bar": "missed, with an error in a change of 4.1% among films, against a bar of 3.5% and 19% for predicting no change", "least_change_taken_as_resolved": "7%"}, "dielectric constant κ": {"bar": "missed, with an error in a change of 37% (45% among films), against a bar of 15% and 90% for predicting no change", "least_change_taken_as_resolved": "57%"}, "Tauc gap": {"bar": "missed, with an error in a change of 23%, against a bar of 9% and 39% for predicting no change", "least_change_taken_as_resolved": "26%"}, "mean bond length": {"bar": "missed, with an error in a change of 2.7% among films, against a bar of 2% and 22% for predicting no change", "least_change_taken_as_resolved": "4%"}, "mean coordination number": {"bar": "missed, with an error in a change of 13% (15% among films), against a bar of 10% and 69% for predicting no change", "least_change_taken_as_resolved": "17%"}}}, "atoms_in_the_cell": {"Hf": 30, "O": 66, "Ti": 3}, "density_g_per_cm3": 9.083, "youngs_modulus_gpa": 156.606, "mean_coordination": 6.303, "mean_bond_length_angstrom": 2.087, "formation_energy_ev_per_atom": -3.689, "static_dielectric_constant": 20.068, "refractive_index": 2.124, "tauc_gap_ev": 4.258, "bulk_modulus_gpa": 145.761, "shear_modulus_gpa": 59.279, "electronic_dielectric_constant": 4.371, "hse06_gap_between_levels_at_gamma_ev": 4.567, "failures": [], "structure_from_the_learned_potential": {"cubic_cell_side_angstrom": 10.628, "positions_angstrom": {"Hf": [[7.444, 10.0, 2.42], [7.297, 2.987, 6.318], [3.943, 5.205, 3.173], [9.285, 4.294, 9.715], [4.449, 8.23, 8.188], [4.557, 4.553, 8.111], [10.327, 1.771, 1.867], [10.448, 7.934, 8.807], [2.096, 9.937, 5.658], [10.1, 1.406, 5.261], [0.188, 0.831, 9.325], [7.45, 9.758, 8.55], [1.387, 3.163, 7.46], [4.6, 9.561, 0.393], [2.019, 7.755, 3.071], [6.565, 7.072, 2.897], [6.903, 10.346, 5.534], [7.59, 1.515, 10.59], [9.659, 5.255, 6.738], [4.623, 0.953, 7.85], [6.485, 4.524, 0.873], [7.249, 6.854, 9.512], [2.226, 6.349, 10.287], [5.53, 2.108, 2.909], [1.993, 6.728, 6.349], [9.59, 8.473, 5.344], [2.275, 0.137, 2.185], [3.185, 2.676, 0.004], [6.499, 6.564, 5.904], [2.88, 2.612, 4.716]], "O": [[3.285, 3.575, 6.703], [7.36, 3.395, 9.996], [8.898, 6.174, 8.504], [8.522, 3.784, 7.733], [0.11, 10.192, 5.724], [10.606, 1.691, 7.481], [0.83, 0.473, 0.707], [0.486, 7.629, 0.091], [3.027, 8.945, 1.539], [8.538, 9.839, 4.225], [5.874, 8.705, 1.892], [8.983, 3.9, 5.244], [8.791, 0.426, 9.275], [8.329, 9.201, 6.786], [3.577, 0.771, 0.689], [6.114, 4.655, 6.743], [8.159, 5.686, 0.267], [9.725, 2.443, 10.533], [7.568, 5.224, 2.694], [4.566, 2.646, 8.968], [5.528, 5.97, 4.289], [9.113, 1.861, 3.549], [0.477, 5.082, 0.249], [2.55, 6.07, 1.755], [1.627, 2.933, 1.273], [6.86, 2.973, 4.303], [8.455, 6.563, 5.488], [10.458, 7.323, 6.858], [10.004, 3.819, 2.375], [1.02, 2.639, 5.497], [0.236, 6.478, 2.695], [8.768, 0.423, 1.369], [6.093, 8.681, 9.753], [3.765, 7.651, 10.001], [8.614, 8.441, 9.658], [3.057, 4.62, 9.647], [3.934, 10.063, 9.034], [8.332, 8.045, 2.244], [3.916, 6.336, 7.272], [6.365, 0.771, 9.086], [1.93, 2.034, 9.118], [2.955, 8.626, 6.798], [4.696, 3.421, 1.362], [5.698, 9.773, 7.145], [6.481, 8.28, 4.718], [5.774, 5.427, 9.638], [2.77, 9.55, 3.882], [4.565, 3.529, 4.097], [0.431, 9.009, 2.45], [3.105, 0.915, 6.265], [3.615, 1.362, 3.268], [0.576, 9.692, 8.569], [0.959, 5.062, 6.152], [0.184, 4.409, 8.387], [5.823, 1.571, 6.351], [6.146, 0.503, 1.134], [1.586, 6.85, 8.465], [6.233, 0.366, 3.75], [6.342, 7.35, 7.716], [7.247, 2.81, 1.823], [3.008, 6.554, 4.4], [1.012, 7.988, 4.914], [8.265, 1.174, 6.13], [0.922, 1.079, 3.442], [5.282, 6.024, 1.744], [2.18, 4.115, 3.475]], "Ti": [[8.339, 3.684, 3.446], [10.1, 7.745, 1.661], [0.96, 4.633, 1.972]]}}, "structure_relaxed_by_dft": {"cubic_cell_side_angstrom": 10.621, "positions_angstrom": {"Hf": [[7.448, 10.004, 2.399], [7.292, 2.953, 6.32], [3.954, 5.196, 3.15], [9.287, 4.314, 9.713], [4.441, 8.236, 8.186], [4.571, 4.562, 8.141], [10.313, 1.773, 1.844], [10.449, 7.904, 8.786], [2.052, 9.921, 5.68], [10.083, 1.443, 5.236], [0.198, 0.823, 9.303], [7.45, 9.764, 8.535], [1.391, 3.16, 7.453], [4.594, 9.556, 0.404], [2.015, 7.756, 3.076], [6.569, 7.079, 2.914], [6.861, 10.315, 5.518], [7.593, 1.524, 10.562], [9.656, 5.236, 6.722], [4.6, 0.968, 7.85], [6.49, 4.539, 0.878], [7.248, 6.873, 9.511], [2.223, 6.354, 10.286], [5.515, 2.107, 2.907], [2.006, 6.72, 6.328], [9.575, 8.482, 5.351], [2.266, 0.144, 2.193], [3.193, 2.68, 0.004], [6.452, 6.532, 5.921], [2.918, 2.619, 4.75]], "O": [[3.309, 3.553, 6.722], [7.37, 3.413, 9.996], [8.894, 6.165, 8.505], [8.521, 3.776, 7.731], [0.065, 10.204, 5.707], [10.598, 1.705, 7.469], [0.832, 0.478, 0.688], [0.497, 7.619, 0.082], [3.023, 8.935, 1.561], [8.498, 9.786, 4.203], [5.869, 8.709, 1.906], [9.009, 3.829, 5.25], [8.802, 0.424, 9.273], [8.309, 9.185, 6.774], [3.584, 0.782, 0.713], [6.123, 4.632, 6.762], [8.151, 5.708, 0.281], [9.725, 2.448, 10.512], [7.563, 5.221, 2.709], [4.586, 2.656, 8.989], [5.501, 5.974, 4.281], [9.078, 1.848, 3.518], [0.48, 5.074, 0.252], [2.554, 6.071, 1.752], [1.628, 2.929, 1.264], [6.857, 2.965, 4.312], [8.415, 6.535, 5.497], [10.457, 7.292, 6.84], [10.007, 3.82, 2.393], [1.054, 2.621, 5.484], [0.243, 6.489, 2.688], [8.767, 0.43, 1.348], [6.102, 8.697, 9.756], [3.771, 7.656, 10.002], [8.624, 8.443, 9.628], [3.054, 4.619, 9.65], [3.935, 10.075, 9.044], [8.322, 8.043, 2.224], [3.943, 6.329, 7.249], [6.374, 0.797, 9.05], [1.955, 2.019, 9.102], [2.944, 8.61, 6.805], [4.681, 3.447, 1.377], [5.68, 9.774, 7.159], [6.437, 8.273, 4.748], [5.776, 5.424, 9.642], [2.737, 9.564, 3.899], [4.585, 3.536, 4.097], [0.429, 9.013, 2.436], [3.09, 0.898, 6.277], [3.608, 1.362, 3.291], [0.57, 9.675, 8.527], [0.975, 5.041, 6.158], [0.183, 4.407, 8.376], [5.795, 1.56, 6.332], [6.15, 0.504, 1.107], [1.604, 6.833, 8.455], [6.244, 0.381, 3.731], [6.343, 7.36, 7.726], [7.236, 2.816, 1.822], [3.0, 6.547, 4.395], [1.011, 7.994, 4.916], [8.25, 1.144, 6.101], [0.881, 1.067, 3.42], [5.297, 6.038, 1.737], [2.194, 4.107, 3.472]], "Ti": [[8.327, 3.668, 3.441], [10.092, 7.746, 1.652], [0.971, 4.616, 1.983]]}}, "run_times": ["melt and quench on the learned potential PET-MAD-S 1.6 (with VASP's single points, to correct its pressure), 6 runs (99 to 102 atoms): 3,977 to 16,218 s each on 4 vCPUs (AMD EPYC, Intel Xeon).", "r²SCAN+rVV10 relaxation in VASP, 6 runs (99 to 102 atoms): 552 to 2,067 s each on 16 vCPUs (AMD EPYC).", "r²SCAN response to a field in VASP, 4 runs (99 to 102 atoms): 1,567 to 1,998 s each on 16 vCPUs (AMD EPYC, Intel Xeon).", "r²SCAN+rVV10 force constants in VASP, 4 runs (99 to 102 atoms): 711 to 2,991 s each on 16 vCPUs (AMD EPYC).", "r²SCAN+rVV10 elastic constants in VASP, 6 runs (99 to 102 atoms): 1,324 to 2,723 s each on 16 vCPUs (AMD EPYC).", "HSE06 levels in VASP, 4 runs (99 to 102 atoms): 252 to 364 s each on 16 vCPUs (AMD EPYC).", "r²SCAN optical spectrum in VASP, 4 runs (99 to 102 atoms): 450 to 856 s each on 16 vCPUs (AMD EPYC, Intel Xeon)."]}